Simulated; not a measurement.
{"formula": "C26H16N6", "space_group": "P-1", "property": "orbital make-up of the electronic states", "method": {"name": "r²SCAN+rVV10, with Löwdin's projections of the states", "program": "our DFT code", "known_error": "In our tests on 61 crystals, our DFT code and VASP agreed within 0.05 eV on a centre and 1 point on a share nine times in ten, but another choice of orbitals often changes a share by 10 to 60% of itself, and typically moves a centre by 0.1 eV, or by 0.3 for an early metal's d and 0.7 for a metal's p."}, "notes": ["Our DFT code projects the states on free atoms' orbitals, made orthogonal by Löwdin's method, and our own script averages over energy, so counts and shares are approximate.", "A shell's centre is the mean energy of the middle 80% of its filled states, over all its element's atoms, and its marks are the means around their 10% and 90% points. Its count includes its share of the bonds, so a formally empty shell has one too.", "What a shell has below the lowest energy that is counted, as in the 2s bands of N, O and F, is left out, so its count can be short.", "Energies are from the valence-band top, and states are counted down to −12 eV. A shell may have gaps between its marks, so its centre is a mean and needn't be a level. Weight in a distant band can pull a mark far out, and the centre too.", "The shares of the highest filled and the lowest empty state are means over any states that are degenerate with them. Those within 0.3 eV can differ, since a flatter band nearby can outweigh that state.", "The rest of the states lies in shells that aren't named, such as most elements' outer s, or in no orbital, as between the atoms.", "The remaining notes are on the crystal's structure and ground state.", "In a crystal of molecules, the gap in r²SCAN+rVV10 was typically 35 to 45% narrower than by G₀W₀ in our tests."], "values": {"filled_shells": {"C 2p": {"electrons_per_atom": 2.7, "centre_eV": -4.42, "lower_mark_eV": -8.7, "upper_mark_eV": -1.0}, "H 1s": {"electrons_per_atom": 0.7, "centre_eV": -5.08, "lower_mark_eV": -8.7, "upper_mark_eV": -2.2}, "N 2p": {"electrons_per_atom": 3.5, "centre_eV": -3.13, "lower_mark_eV": -4.4, "upper_mark_eV": -1.9}}, "shares_within_0.3_eV_of_the_valence_band_top_percent": {"C 2p": 95, "H 1s": 3, "N 2p": 2, "the rest": 1}, "shares_within_0.3_eV_of_the_conduction_band_bottom_percent": {"C 2p": 67, "N 2p": 31, "the rest": 2}, "shares_of_the_highest_filled_state_percent": {"C 2p": 94, "H 1s": 3, "N 2p": 2}, "shares_of_the_lowest_empty_state_percent": {"C 2p": 67, "N 2p": 30, "the rest": 2}}, "structure": {"cell": {"a": 7.33, "b": 7.395, "c": 10.785, "alpha": 105, "beta": 92.47, "gamma": 115.29}, "sites": [["C", "2i", 0.0291, 0.2154, 0.1231], ["C", "2i", 0.0693, 0.9566, 0.7113], ["C", "2i", 0.0728, 0.5954, 0.4048], ["C", "2i", 0.0809, 0.1514, 0.2241], ["C", "2i", 0.137, 0.4978, 0.5948], ["C", "2i", 0.1477, 0.6903, 0.3067], ["C", "2i", 0.1743, 0.8279, 0.9118], ["C", "2i", 0.1849, 0.3274, 0.0468], ["C", "2i", 0.21, 0.5939, 0.4999], ["C", "2i", 0.272, 1.0015, 0.7473], ["C", "2i", 0.324, 0.936, 0.8474], ["C", "2i", 0.3948, 0.4066, 0.1088], ["C", "2i", 0.4245, 0.6939, 0.5006], ["H", "2i", 0.027, 1.0054, 0.6328], ["H", "2i", 0.1629, 0.223, 0.9486], ["H", "2i", 0.1656, 0.4603, 0.0335], ["H", "2i", 0.2148, 0.7775, 0.99], ["H", "2i", 0.2382, 0.1837, 0.2525], ["H", "2i", 0.2417, 0.4973, 0.6687], ["H", "2i", 0.3888, 0.0872, 0.6979], ["H", "2i", 0.4813, 0.9678, 0.874], ["N", "2i", 0.2093, 0.7665, 0.2266], ["N", "2i", 0.4011, 0.2227, 0.4986], ["N", "2i", 0.4396, 0.5316, 0.8394]], "relaxed_in": "r²SCAN+rVV10", "starting_structure": "a measured one from the Crystallography Open Database"}, "ground_state": {"method": "r²SCAN+rVV10", "program": "our DFT code", "energy_above_hull_meV_per_atom": 300, "magnetic_order": "none"}, "notes_on_the_results": {"notes": ["The remaining notes are on the crystal's structure and ground state.", "Its volume ends 9% smaller than in the measured structure from which it began. The calculation leaves out thermal and zero-point expansion."]}, "run_times": {"this_property": ["Our DFT code, r²SCAN+rVV10 single point with density of states (48 atoms, 48 k-points, 486-point k-mesh for the density of states): 90 s on 16 vCPUs (AMD EPYC)."]}}